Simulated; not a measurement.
{"formula": "SrMnGaP", "space_group": "P4/nmm", "property": "magnetic ground state among collinear orders", "method": {"name": "r²SCAN+rVV10", "program": "dft", "known_error": "On metals of V to Ni other than oxides and halides in our tests, it told rightly whether a magnet has a net moment or is an antiferromagnet in 82 of 96, made strong magnets' net moments 14% too large on average, and gave moments to 13 of 22 that have no magnetic order. Its competing phases and elements may have used any of our builds. Put on one zero, their energies agreed within 0.13 meV per atom in nine of ten, but about one magnetic run in fifty ended in another state."}, "notes": ["The moments are spins alone, and a site's is that within a sphere whose radius is about 0.4 of its atom's shortest bond.", "Plain r²SCAN's moments in the antiferromagnetic metals that we tested were about right where the measured ones are large, but 1 to 2 μB too high where those are about 2 μB or less. Plain r²SCAN also gives moments, small or large, to many metals that have no magnetic order."], "caution": "Some of these results are doubtful; see the notes after them.", "structure": {"origin_choice": 2, "cell": {"a": 3.901, "c": 11.581}, "sites": [["Sr", "2c", 0.25, 0.25, 0.2569], ["Mn", "2a", 0.75, 0.25, 0], ["Ga", "2b", 0.75, 0.25, 0.5], ["P", "2c", 0.25, 0.25, 0.8762]], "relaxed_in": "r²SCAN+rVV10", "starting_structure": "a calculated one from the Alexandria database"}, "values": {"magnetic_order": "antiferromagnetic", "kind_of_order_is_decided_in_this_method": true, "net_moment_μB_per_formula_unit": 0.0, "site_moments_μB": {"Mn": [3.54, -3.54]}, "list_of_orders": [{"order": "spins opposed in all of the Mn–Mn pairs at 2.76 Å and all at 11.58 Å", "energy_meV_per_magnetic_atom": -472}, {"order": "the ground state's order (spins opposed in all of the Mn–Mn pairs at 2.76 Å and none at 11.58 Å)", "energy_meV_per_magnetic_atom": -468}, {"order": "spins opposed in half of the Mn–Mn pairs at 2.76 Å and all at 11.58 Å", "energy_meV_per_magnetic_atom": -374}, {"order": "spins opposed in half of the Mn–Mn pairs at 2.76 Å and none at 11.58 Å", "energy_meV_per_magnetic_atom": -312}, {"order": "parallel spins", "energy_meV_per_magnetic_atom": 0}]}, "ground_state": {"method": "r²SCAN+rVV10", "program": "dft", "energy_above_hull_meV_per_atom": 124}, "notes_on_the_results": {"notes": ["By their coarse meshes of k-points, the list's energies can be several meV off.", "Spins are opposed in all of the Mn–Mn pairs at 2.76 Å and in none at 3.90 Å. The spins form alternating (100) layers, 2.0 Å apart.", "This is the lowest state found from 25 collinear starts. The list's distances and energies, per Mn, are from rougher runs with fewer k-points, on one structure close to the final one. With the two compared states relaxed and with the full k-points, this state lies 423 meV per Mn below parallel spins. The order that is lowest in the list ends 0.9 meV per Mn above this one. The list leaves out further states, from −7.2 up."]}}